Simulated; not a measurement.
{"formula": "BaZnTe2O7", "space_group": "Ama2", "property": "point defect", "of": {"defect": "Zn vacancy"}, "method": {"name": "HSE06 supercell at one k-point, with the atoms held where r²SCAN left them after a search in PBEsol, and corrected for its size", "program": "VASP 6.6.1, with our DFT code for the band gap and the permittivities, and pydefect 0.10.1 for the correction"}, "notes": ["Charges from +2 to −2 were calculated, in a supercell of 88 atoms whose images lie 10.2 Å apart. There, at one mean-value k-point, away from Γ, VASP relaxed 16 defect structures with PBEsol, and then, with r²SCAN, the best at each charge that the defect held. A relaxation stops, often at its first step in the second functional, once it is predicted to gain under 4 meV more in the first or 8 meV in the second, and that gain is counted. One that runs out of steps may have up to 50 meV left. The size correction (after Kumagai and Oba) uses a static permittivity of 9.3 to 19.0 by axis.", "Only the nearest neighbours are listed, so longer bonds may be left out.", "The remaining notes are on the crystal's structure and ground state.", "The gap of an oxide of Zn, Cd, In or tetravalent Sn in r²SCAN is often half the real one."], "caution": "Some of these results are doubtful; see the notes after them.", "values": {"host_band_gap_eV": 3.57, "stable_charges": null, "transition_levels": [{"charges": "+1/-1", "above_valence_band_eV": null, "below_conduction_band_eV": null}, {"charges": "-1/-2", "above_valence_band_eV": 0.69, "below_conduction_band_eV": 2.88}]}, "structure": {"cell": {"a": 5.56, "b": 15.405, "c": 7.323}, "sites": [["Ba", "4b", 0.25, 0.2105, 0], ["Zn", "4b", 0.25, 0.1152, 0.4838], ["Te", "4b", 0.25, 0.4223, 0.7385], ["Te", "4b", 0.25, 0.4266, 0.2547], ["O", "4a", 0, 0, 0.1287], ["O", "4b", 0.25, 0.3654, 0.4985], ["O", "4b", 0.25, 0.4841, 0.9669], ["O", "8c", 0.006, 0.1443, 0.6894], ["O", "8c", 0.0061, 0.3442, 0.8092]], "relaxed_in": "r²SCAN", "starting_structure": "a measured one from the Crystallography Open Database"}, "ground_state": {"method": "r²SCAN", "program": "our DFT code", "energy_above_hull_meV_per_atom": 0, "magnetic_order": "none"}, "notes_on_the_results": {"notes": ["VASP then ran HSE06 on five of the defect's structures and on the perfect cell, with the atoms held. Those are the states that were stable in r²SCAN or might become so, and the hybrid hasn't tested any other charge. The valence-band top is the perfect cell's highest level, moved by r²SCAN's step from its k-point to the true top, and the gap of 3.6 eV is HSE06's by our DFT code. These values leave out spin–orbit coupling, which hardly changes the ground state's gap.", "As the Fermi level rises through the gap, the defect's charge seems to go from +1 to −1, then −2. (+1/−1) isn't settled: at a charge of 0, a further hole may well be held like the one before it, but this method can't show by how much. Whatever that state's energy, the charges +1 and −1 cross 0.42 eV above the valence-band top and 3.15 eV below the conduction-band bottom, so the acceptor level is at least that deep. The charge of +1 may not be stable at all, since the state at a charge of 0 may lie lower. (−1/−2) lies 0.69 eV above the valence-band top and 2.88 eV below the conduction-band bottom.", "Counting from the valence-band top, the study from r²SCAN's energies, in the same gap, has (+2/+1) at 0.05 eV; (+1/−1) unsettled at 0.25 eV; (−1/−2) at 1.24 eV. Not all of that study's levels are settled.", "At a charge of −1, with one unpaired electron and 77% of the atoms' spin on four O, its 5 nearest O (at first 2.01 to 2.08 Å away) move about 0.15 Å outwards. At a charge of +1, with one unpaired electron and 93% of the atoms' spin on two O, one O atom nearby moves 1.4 Å, and then has 1 O at 1.32 Å. At a charge of −2, its 5 nearest O (at first 2.01 to 2.08 Å away) move about 0.15 Å outwards.", "At a charge of +1, HSE06 leaves a force of 1.3 eV/Å, net of any in the perfect cell, on an atom, so that state might gain up to some tenths of an eV by relaxing.", "These further numbers aren't settled. By HSE06's own states, at +2, +1, 0, −1 and −2, (0/−1) lies 0.39 eV inside the valence band.", "The study in r²SCAN has these doubts, which the hybrid hasn't tested. Two or more of the vacancy's holes can bond the anions around it in many ways, and the search began from few of those. In our tests on cations' vacancies a wider one lowered some states by over 1 eV, and changed the stable charges of 25 of 38, mostly by adding a positive one low in the gap. So at the charges that hold that many holes the energy may be too high, and a stable charge or a level may be missing or wrong.", "HSE06 often makes so wide a gap too narrow, by a few tenths of an eV or, in the widest, by over 2 eV, so levels may lie further from one edge or both than is given, and one just inside the true gap may be missed."], "on_the_method": {"known_error": "This sort of defect wasn't checked systematically, but donors' levels deeper than 0.1 eV were 0.3 eV from measured ones on average, and anion vacancies' 0.5 eV."}}, "run_times": {"this_property": ["Our DFT code, r²SCAN single point (22 atoms, 36 k-points): 19 s on 4 vCPUs (AMD EPYC).", "Our DFT code, HSE06 single point with band energies (22 atoms, 36 k-points, bands at 2 k-points): 2.7 min on 16 vCPUs (AMD EPYC).", "Our DFT code, r²SCAN single point with band energies (22 atoms, 64 k-points, bands at 4 k-points): 25 s on 4 vCPUs (AMD EPYC).", "Our DFT code, r²SCAN DFPT Γ-point phonons, permittivity and Born charges with their ground state (22 atoms, 48 k-points, further k-points of its own for the field's response): 2.1 min on 16 vCPUs (AMD EPYC).", "pydefect, finite-size charge corrections, 21 runs: 2 to 4 s each on 4 vCPUs, summing to 65 s.", "Its runs, timed or not, include those on the perfect crystal, and the semilocal search for the defect's structures."]}}